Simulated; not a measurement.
{"formula": "NaIn2AcBr6", "space_group": "R3", "property": "refractive index and optical absorption", "method": {"name": "r²SCAN+rVV10 by independent particles, moved to HSE06's gap, without excitons, local fields, phonons or spin–orbit coupling", "program": "dft", "known_error": "In our tests on 54 crystals with direct gaps over 1.2 eV, it missed the refractive index measured below the gap by 3% on average, while Abbe numbers were about a quarter too high, and absorption near the edge was often only half the measured."}, "notes": ["The onsets rest on HSE06's gap, which is too narrow in such halides, and leave out excitons, which lower a real edge and so take back part of that error. In our tests on five, that gap lay from 1.5 eV under the measured edge of absorption to 0.3 above it.", "Coordinates of k are in the reciprocal axes of the conventional cell.", "The remaining notes are on the crystal's structure and ground state.", "The gap of a halide in r²SCAN+rVV10 is typically 25 to 35% too narrow, by our tests."], "values": {"refractive_index_at_long_wavelengths": 1.95, "electronic_permittivity": 3.79, "refractive_index_at_589_nm": 2.02, "refractive_index_at_589_nm_by_polarisation": {"across c": 2.03, "along c": 2.0}, "birefringence_at_long_wavelengths": 0.028, "birefringence_at_589_nm": 0.03, "abbe_number": 17, "onset_of_direct_absorption_at_1_per_μm_eV": 4.21, "onset_above_band_gap_eV": 0.06, "onset_of_direct_absorption_at_10_per_μm_eV": 4.3, "direct_absorption_at_589_nm_per_μm": 0, "efficiency_of_an_ideal_solar_cell_0.5_μm_thick_by_direct_absorption_percent": 0.0}, "structure": {"cell": {"a": 8.098, "c": 19.286}, "sites": [["Na", "3a", 0, 0, 0], ["In", "3a", 0, 0, 0.2195], ["In", "3a", 0, 0, 0.7251], ["Ac", "3a", 0, 0, 0.5038], ["Br", "9b", 0.0284, 0.6155, 0.7648], ["Br", "9b", 0.0227, 0.4047, 0.2707]], "relaxed_in": "r²SCAN+rVV10", "starting_structure": "a calculated one from the Alexandria database"}, "ground_state": {"method": "r²SCAN+rVV10", "program": "dft", "energy_above_hull_meV_per_atom": 94, "magnetic_order": "none"}, "notes_on_the_results": {"notes": ["Every transition is moved up by 0.53 eV, which makes the least direct gap 4.21 eV, as in HSE06. The band gap in HSE06 is 4.15 eV, and without phonons nothing is absorbed between the two.", "The transition across r²SCAN+rVV10's least direct gap, at a point near k = (0.04, 0.04, 1.39), is weak: its Kane energy 2|p|²/m is 0.26 eV, as a mean over polarisations (0.06 across c and 0.66 along c). The first transition at that point whose mean Kane energy is 1 eV or more lies 0.17 eV higher. But absorption is strong just above that gap, so the transition across the least direct gap doesn't describe the edge.", "Up to 11 eV, the mean ε₂, smoothed by 0.1 eV, has peaks of 4.4 at 4.6 eV, 7.0 at 6.0 eV and 4.6 at 9.0 eV."]}, "run_times": {"this_property": ["HSE06 single point with band energies (10 atoms, 16 k-points, bands at 5 k-points): 39 s on 16 vCPUs (Intel Xeon).", "r²SCAN+rVV10 single point with independent-particle optics, 2 runs (10 atoms, 4×4×4 k-mesh): 57 s (1 k-point for the optics, 41 empty bands) and 12 min (74 empty bands, k·p interpolation between the k-points) on 4 vCPUs (Intel Xeon).", "Together these used 63 vCPU-minutes."]}}